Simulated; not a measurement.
{"formula": "Ca2Pd2Ga", "space_group": "Immm", "property": "electric field gradients and quadrupole couplings", "method": {"name": "r²SCAN", "program": "our DFT code", "known_error": "In our tests on 74 crystals, 83 quadrupole couplings of various elements lay typically 10% from the measured ones, and within 25% four times in five, though small ones can be far off."}, "notes": ["The gradients are for atoms at rest. Vzz is the tensor's principal value of largest size. A coupling is the size of eQVzz/h, for the isotope's tabulated quadrupole moment Q (Stone, IAEA, INDC(NDS)-0833, 2021).", "The gradient at Pd is what is left of large parts that cancel. In our repeats of gradients over 0.3 × 10²¹ V/m² that passed our other checks, our DFT code's and VASP's sizes differed by over a quarter at 3 of 36 sites of Pd and 12 of 55 of Pt."], "caution": "Some of these results are doubtful; see the notes after them.", "structure": {"cell": {"a": 4.193, "b": 5.706, "c": 8.988}, "sites": [["Ca", "4i", 0, 0, 0.3038], ["Pd", "4g", 0, 0.2508, 0], ["Ga", "2b", 0, 0.5, 0.5]], "relaxed_in": "r²SCAN", "starting_structure": "a calculated one from the Alexandria database"}, "values": {"sites": {"Ca": {"Vzz_1e21_V_per_m2": -2.35, "asymmetry": 0.58, "isotope": "43Ca", "quadrupole_coupling_size_MHz": 2.32, "highest_NQR_line_MHz": 0.479}, "Pd": {"Vzz_1e21_V_per_m2": -11.1, "asymmetry": 0.75, "isotope": "105Pd", "quadrupole_coupling_size_MHz": 176, "highest_NQR_line_MHz": 48.7}, "Ga": {"Vzz_1e21_V_per_m2": 7.77, "asymmetry": 0.5, "Vzz_axis": "along c", "isotope": "69Ga", "quadrupole_coupling_size_MHz": 32.1, "highest_NQR_line_MHz": 16.7}}}, "ground_state": {"method": "r²SCAN", "program": "our DFT code", "energy_above_hull_meV_per_atom": 18, "magnetic_order": "none"}, "notes_on_the_results": {"notes": ["By Löwdin's projections, Ga's p orbital along the axis of Vzz holds 0.85 electrons, and the two across it 0.83 each on average. These counts move charge from anions to cations, so they compare only between sites with like neighbours, and to about 0.03 electron. In our tests an imbalance of under 0.2 electron followed the gradient poorly.", "At Ca and Pd, a coarser mesh of k-points may change the gradient by up to a quarter, or by 0.04 × 10²¹ V/m² where it is small.", "The remaining notes are on the crystal's structure and ground state.", "The crystal lies 18 meV per atom above another structure of this formula, one from the Materials Project in space group C2/c."]}, "run_times": {"this_property": ["Our DFT code, r²SCAN single point with electric field gradients (5 atoms, 3,645 k-points): 14 s on 16 vCPUs (AMD EPYC).", "Our DFT code, r²SCAN single point with electric field gradients (5 atoms, 1,944 k-points): 29 s on 4 vCPUs (AMD EPYC).", "Our DFT code, r²SCAN single point (5 atoms, 864 k-points): 19 s on 4 vCPUs (AMD EPYC).", "Together these used 6.9 vCPU-minutes."]}}